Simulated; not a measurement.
{"formula": "Sr3CaO4", "space_group": "Cmmm", "property": "point defect", "of": {"defect": "Ca vacancy"}, "method": {"name": "HSE06 supercell at one k-point, with the atoms held where r²SCAN left them after a search in PBEsol, and corrected for its size", "program": "VASP 6.6.1, with our DFT code for the band gap and the permittivities, and pydefect 0.10.1 for the correction", "known_error": "This sort of defect wasn't checked systematically, but donors' levels deeper than 0.1 eV were 0.3 eV from measured ones on average, and anion vacancies' 0.5 eV; it binds localised holes less deeply than our study in r²SCAN, by up to 2 eV in the widest gaps."}, "notes": ["Charges from +2 to −2 were calculated, in a supercell of 48 atoms whose images lie 9.5 Å apart. There, at one mean-value k-point, away from Γ, VASP relaxed 24 defect structures with PBEsol, and then, with r²SCAN, the best at each charge that the defect held. A relaxation stops, often at its first step in the second functional, once it is predicted to gain under 4 meV more in the first or 8 meV in the second, and that gain is counted. One that runs out of steps may have up to 50 meV left. The size correction (after Kumagai and Oba) uses a static permittivity of 17.9 to 18.6 by axis.", "VASP then ran HSE06 on six of the defect's structures and on the perfect cell, with the atoms held. Those are the states that were stable in r²SCAN or might become so, and the hybrid hasn't tested any other charge. The valence-band top is the perfect cell's highest level, moved by r²SCAN's step from its k-point to the true top, and the gap of 4.8 eV is HSE06's by our DFT code.", "At a charge of 0 or above, the vacancy's holes can bond the anions around it in many ways. So further starting structures brought those anions together, or moved one towards the empty site. The most promising new structures, if any, were also relaxed in r²SCAN, and count where it finds them clearly lower. A still lower one isn't ruled out.", "Each charge's spin was chosen at a k-point that splits degenerate levels, and in PBEsol unless another came close there, so a higher one may be the true one. Only the nearest neighbours are listed, so longer bonds may be left out.", "The remaining notes are on the crystal's structure and ground state.", "The gap in r²SCAN is typically 20 to 30% too narrow, by our tests."], "caution": "Some of these results are doubtful; see the notes after them.", "values": {"host_band_gap_eV": 4.81, "stable_charges": null, "transition_levels": [{"charges": "+2/-1", "above_valence_band_eV": null, "below_conduction_band_eV": null}, {"charges": "-1/-2", "above_valence_band_eV": 0.95, "below_conduction_band_eV": 3.86}]}, "structure": {"cell": {"a": 7.181, "b": 10.146, "c": 3.587}, "sites": [["Sr", "2a", 0, 0, 0], ["Sr", "4f", 0.25, 0.25, 0.5], ["Ca", "2b", 0.5, 0, 0], ["O", "4h", 0.2589, 0, 0.5], ["O", "4i", 0, 0.2551, 0]], "relaxed_in": "r²SCAN", "starting_structure": "a calculated one from the Alexandria database"}, "ground_state": {"method": "r²SCAN", "program": "our DFT code", "energy_above_hull_meV_per_atom": 27, "magnetic_order": "none"}, "notes_on_the_results": {"notes": ["As the Fermi level rises through the gap, the defect's charge seems to go from +2 to −1, then −2. (+2/−1) isn't settled: at a charge of 0, a further hole may well be held like the one before it, but this method can't show by how much. Whatever that state's energy, the charges +1 and −1 cross 0.36 eV above the valence-band top and 4.45 eV below the conduction-band bottom, so the acceptor level is at least that deep. The charge of +2 may not be stable at all, since the state at a charge of 0 may lie lower. (−1/−2) lies 0.95 eV above the valence-band top and 3.86 eV below the conduction-band bottom.", "Counting from the valence-band top, the study from r²SCAN's energies, in the same gap, has (+2/−1) unsettled at 0.24 eV; (−1/−2) at 1.45 eV. That study's energy at a charge of −1 isn't plain r²SCAN's, whose self-interaction tends to spread a carrier. The trapped hole's energy is taken from its orbital, as calculated in the same structure without that carrier. Not all of that study's levels are settled.", "At a charge of −2, its 6 nearest O (at first 2.49 Å away) move about 0.25 Å outwards. At a charge of −1, with one unpaired electron and 82% of the atoms' spin on two O, its 6 nearest O (at first 2.49 Å away) move about 0.25 Å outwards. At a charge of +2, with two unpaired electrons and 89% of the atoms' spin on four O, one O atom nearby moves 2.1 Å, and then has 1 O at 1.38 Å.", "At a charge of +2, HSE06 leaves a force of 1.6 eV/Å, net of any in the perfect cell, on an atom, so that state might gain up to some tenths of an eV by relaxing. With self-interaction taken out, the study in r²SCAN traps a hole 1.45 eV from the valence-band top, at a charge of −1. Methods can differ by half an eV or more on such a carrier, even on one structure.", "These further numbers aren't settled. By HSE06's own states, at +2, +1, 0, −1 and −2, (0/−1) lies 0.16 eV inside the valence band, and (+2/−1) lies 0.39 eV above the valence-band top.", "The study in r²SCAN has these doubts, which the hybrid hasn't tested. With the Fermi level at the conduction-band bottom, Sr on Ca's site and a distant vacancy of Sr together cost 0.7 eV less, so there this vacancy may turn into such a pair.", "HSE06 often makes so wide a gap too narrow, by a few tenths of an eV or, in the widest, by over 2 eV, so levels may lie further from one edge or both than is given, and one just inside the true gap may be missed."]}, "run_times": {"this_property": ["Our DFT code, r²SCAN single point (8 atoms, 80 k-points): 5 s on 4 vCPUs (AMD EPYC).", "Our DFT code, HSE06 single point with band energies, 2 runs (8 atoms, 54 k-points, bands at 1 k-point): 17 to 18 s each on 16 vCPUs (AMD EPYC).", "Our DFT code, r²SCAN single point with band energies (8 atoms, 128 k-points, bands at 4 k-points): 6 s on 4 vCPUs (AMD EPYC).", "Our DFT code, r²SCAN DFPT Γ-point phonons, permittivity and Born charges with their ground state (8 atoms, 80 k-points, further k-points of its own for the field's response): 9 s on 16 vCPUs (AMD EPYC).", "pydefect, finite-size charge corrections, 33 runs: 2 to 5 s each on 4 vCPUs, summing to 84 s.", "Its runs, timed or not, include those on the perfect crystal, and the semilocal search for the defect's structures."]}}